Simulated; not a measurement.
{"formula": "HfZrRh2Sb2", "space_group": "R3m", "property": "dielectric response", "method": {"name": "r²SCAN perturbation theory, at 0 K", "program": "dft"}, "notes": ["In our tests on crystals that have gaps under 1.5 eV and no Pb or Bi, the electronic permittivity was up to 40% off.", "The indices and the reflectance, at normal incidence, hold well below the gap and above the vibrations, and the polarisability is by Clausius and Mossotti's relation. A single permittivity is a mean over directions, and the single index and the reflectance follow from the mean electronic permittivity. The principal indices are listed lowest first, and the birefringence is their spread.", "Tensors have x along a and y in the plane of a and b, and a Born tensor is that of the atom at its site's listed position, with a row for each direction of the field. An element's sites are numbered in the structure's order.", "The listed frequencies are harmonic, at Γ and transverse, with each degenerate set given once. Stability away from Γ wasn't calculated.", "The static permittivity is for a cell that keeps its shape, so it leaves out any part from a piezoelectric strain.", "The values leave out spin–orbit coupling.", "The remaining notes are on the crystal's structure and ground state.", "The gap in r²SCAN is typically 20 to 30% too narrow, by our tests."], "caution": "Some of these results are doubtful; see the notes after them.", "values": {"static_permittivity": 21.1, "electronic_permittivity": 14.8, "ionic_permittivity": 6.3, "refractive_index": 3.85, "principal_refractive_indices": [3.851, 3.854, 3.854], "birefringence": 0.003, "reflectance_below_the_gap": 0.346, "electronic_polarisability_Å3_per_formula_unit": 24.3, "static_permittivity_tensor": [[21.2, 0, 0], [0, 21.2, 0], [0, 0, 21.1]], "electronic_permittivity_tensor": [[14.9, 0, 0], [0, 14.9, 0], [0, 0, 14.8]], "born_charges_e": [{"site": "Hf", "mean": 3.24, "tensor": [[3.19, 0, 0], [0, 3.19, 0], [0, 0, 3.34]]}, {"site": "Zr", "mean": 3.05, "tensor": [[3.1, 0, 0], [0, 3.1, 0], [0, 0, 2.94]]}, {"site": "Rh1", "mean": -4.72, "tensor": [[-4.81, 0, 0], [0, -4.81, 0], [0, 0, -4.53]]}, {"site": "Rh2", "mean": -4.74, "tensor": [[-4.65, 0, 0], [0, -4.65, 0], [0, 0, -4.92]]}, {"site": "Sb1", "mean": 1.54, "tensor": [[1.53, 0, 0], [0, 1.53, 0], [0, 0, 1.55]]}, {"site": "Sb2", "mean": 1.64, "tensor": [[1.64, 0, 0], [0, 1.64, 0], [0, 0, 1.63]]}], "infrared_active_frequencies_cm-1": [99, 145, 155, 162, 180, 183, 197, 201, 207, 216], "permittivity_that_each_adds": [0.03, 0.16, 0.2, 0.01, 0.0, 0.09, 1.59, 1.33, 2.41, 0.47], "other_optical_frequencies_cm-1": [], "highest_polar_longitudinal_frequency_cm-1": 243}, "structure": {"cell": {"a": 4.441, "c": 21.761}, "sites": [["Hf", "3a", 0, 0, 0], ["Zr", "3a", 0, 0, 0.4999], ["Rh", "3a", 0, 0, 0.1245], ["Rh", "3a", 0, 0, 0.6254], ["Sb", "3a", 0, 0, 0.2504], ["Sb", "3a", 0, 0, 0.7496]], "relaxed_in": "r²SCAN", "starting_structure": "a calculated one from the Alexandria database"}, "ground_state": {"method": "r²SCAN", "program": "dft", "energy_above_hull_meV_per_atom": 0, "magnetic_order": "none"}, "notes_on_the_results": {"notes": ["The k-mesh may be coarse for the vibrations. It wasn't refined further, since a small error in their forces would change the static permittivity by under 4%.", "Of the 6.30 that the ions add to the mean permittivity, 2.41 comes from the vibration at 207 cm⁻¹ (kinetic energy 53% Rh and 40% Zr), 1.59 from that at 197 cm⁻¹ (63% Rh and 31% Sb) and 1.33 from that at 201 cm⁻¹ (72% Rh and 23% Sb). The lowest vibration that adds 0.1 or more is at 145 cm⁻¹ (46% Hf and 43% Sb), and adds 0.16. The polar vibrations' mean frequency, weighted by what each adds and taken over inverse squares, is 198 cm⁻¹.", "The lowest optical vibration's kinetic energy is 41% Rh, 29% Sb, 19% Hf and 10% Zr, and the highest one's 66% Zr and 26% Rh."], "on_the_method": {"known_error": "In our tests against measurements, in r²SCAN, electronic permittivities over 5, in transition metals' compounds, were typically 16% too high (12 crystals), and static ones from 20 to 40 were 16% off (20, mostly measured at room temperature)."}}, "run_times": {"this_property": ["r²SCAN DFPT Γ-point phonons, permittivity and Born charges with their ground state (6 atoms, 108 k-points, further k-points of its own for the field's response): 83 s on 4 vCPUs (Intel Xeon)."]}}